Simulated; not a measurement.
{"formula": "C5H9N5S", "space_group": "P2_1/c", "property": "spin–orbit splittings at the band edges", "method": {"name": "r²SCAN with spin–orbit coupling", "program": "dft", "known_error": "In our tests on 11 semiconductors with no atom heavier than tellurium, r²SCAN's split-off energies were typically 5% under the measured ones (in Carrier and Wei, arXiv:cond-mat/0403409), while its gaps are usually too narrow, and its spin splittings have had only one test against measurement (Sakano et al., arXiv:1205.3005)."}, "notes": ["The bands, and so the gap, were made self-consistent with spin–orbit coupling, with no atom moved.", "The crystal has an inversion, which with time reversal keeps every level twofold, so no band's spins are split.", "Coordinates of k are in the reciprocal axes of the conventional cell.", "The remaining notes are on the crystal's structure and ground state.", "In a crystal of molecules, the gap in r²SCAN+rVV10 was typically 35 to 45% narrower than by G₀W₀ in our tests."], "values": {"r²SCAN_gap_without_the_coupling_eV": 3.66, "r²SCAN_gap_with_the_coupling_eV": 3.66, "valence_top_at": "near k = (0, 0.25, 0)", "conduction_bottom_at": "Γ", "valence_spin_splitting_meV": 0, "valence_spin_splitting_coefficient_α_eV_Å": 0, "conduction_spin_splitting_meV": 0, "conduction_spin_splitting_coefficient_α_eV_Å": 0}, "structure": {"cell": {"a": 7.727, "b": 8.793, "c": 12.399, "beta": 123.71}, "sites": [["C", "4e", 0.0233, 0.2347, 0.0248], ["C", "4e", 0.0281, 0.5596, 0.3628], ["C", "4e", 0.1911, 0.7458, 0.0611], ["C", "4e", 0.3177, 0.6634, 0.5381], ["C", "4e", 0.3409, 0.56, 0.8404], ["H", "4e", 0.1114, 0.129, 0.4301], ["H", "4e", 0.2298, 0.6595, 0.2257], ["H", "4e", 0.2601, 0.534, 0.1399], ["H", "4e", 0.304, 0.2332, 0.557], ["H", "4e", 0.3756, 0.5767, 0.7673], ["H", "4e", 0.4025, 0.0491, 0.3876], ["H", "4e", 0.4068, 0.6513, 0.9117], ["H", "4e", 0.3899, 0.0918, 0.8981], ["H", "4e", 0.4049, 0.2355, 0.8041], ["N", "4e", 0.1072, 0.1362, 0.1254], ["N", "4e", 0.1639, 0.182, 0.5156], ["N", "4e", 0.2348, 0.5663, 0.4364], ["N", "4e", 0.2859, 0.6448, 0.169], ["N", "4e", 0.4731, 0.1723, 0.8861], ["S", "4e", 0.065, 0.5703, 0.7667]], "relaxed_in": "r²SCAN+rVV10", "starting_structure": "a measured one from the Crystallography Open Database"}, "ground_state": {"method": "r²SCAN+rVV10", "program": "dft", "energy_above_hull_meV_per_atom": 107, "magnetic_order": "none"}, "notes_on_the_results": {"notes": ["Without the coupling, neither edge is a threefold level that lies clear of the other bands, so no split-off energy is given."]}, "run_times": {"this_property": ["r²SCAN single point, 2 runs (80 atoms): 6 s (18 k-points) and 27 s (60 k-points) on 16 vCPUs.", "r²SCAN single point with band energies, 2 runs (80 atoms, 18 k-points): 14 s (bands at 14 k-points) and 30 s (bands at 60 k-points) on 16 vCPUs.", "r²SCAN+SOC single point with band energies (80 atoms, 18 k-points, with a search for the band edges over many further k-points): 29 s on 16 vCPUs (AMD EPYC).", "Together these used 28 vCPU-minutes."]}}